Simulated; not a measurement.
{"formula": "Ca2Cu3O4Br2", "space_group": "I4/mmm", "property": "magnetic ground state among collinear orders", "method": {"name": "r²SCAN", "program": "dft", "known_error": "On insulators without a U in our tests, it told rightly whether a magnet has a net moment or is an antiferromagnet in 124 of 135, missed measured ordered moments by 0.4 μB on average, and gave an order to 9 of 22 that really have none. Its competing phases and elements may have used any of our builds. Put on one zero, their energies agreed within 0.13 meV per atom in nine of ten, but about one magnetic run in fifty ended in another state."}, "notes": ["The moments are spins alone, and a site's is that within a sphere whose radius is about 0.4 of its atom's shortest bond.", "A label such as Cu1 counts that element's sites, in the structure's order."], "caution": "Some of these results are doubtful; see the notes after them.", "structure": {"cell": {"a": 5.412, "c": 12.619}, "sites": [["Ca", "4e", 0, 0, 0.3741], ["Cu", "2a", 0, 0, 0], ["Cu", "4c", 0, 0.5, 0], ["O", "8h", 0.2554, 0.2554, 0], ["Br", "4d", 0, 0.5, 0.25]], "relaxed_in": "r²SCAN", "starting_structure": "a calculated one from the Open Quantum Materials Database"}, "values": {"magnetic_order": "ferrimagnetic", "kind_of_order_is_decided_in_this_method": false, "net_moment_μB_per_formula_unit": 1.0, "magnetisation_T": 0.063, "site_moments_μB": {"Cu1": 0.66, "Cu2": [0.52, -0.52], "O": 0.08}, "list_of_orders": [{"order": "the ground state's order (spins opposed in half of the Cu1–Cu2 pairs at 2.70 Å, all of the Cu2–Cu2 pairs at 3.82 Å, all at 6.33 Å and none of the Cu1–Cu1 pairs at 7.40 Å)", "energy_meV_per_magnetic_atom": -60}, {"order": "spins opposed in half of the Cu1–Cu2 pairs at 2.70 Å, all of the Cu2–Cu2 pairs at 3.82 Å, none at 6.33 Å and all of the Cu1–Cu1 pairs at 7.40 Å", "energy_meV_per_magnetic_atom": -59}, {"order": "parallel spins (0.7 μB on only 1/3 of the Cu)", "energy_meV_per_magnetic_atom": 0}]}, "ground_state": {"method": "r²SCAN", "program": "dft", "energy_above_hull_meV_per_atom": 29}, "notes_on_the_results": {"notes": ["By their coarse meshes of k-points, the list's energies can be several meV off.", "The magnetic order is undecided, since the lowest states are too close to rank with confidence. One of them has opposed spins and no net moment, and the values are for another. Spins are opposed in half of the Cu1–Cu2 pairs at 2.71 Å and in all of the Cu2–Cu2 pairs at 3.83 Å. The pairs that O or Br bridges at over 140° are Cu–O–Cu at 3.83 Å (178°), all opposed; and Cu–Br–Cu at 6.31 Å (180°), all opposed.", "This is the lowest state found from ten collinear starts. The list's distances and energies, per Cu, are from rougher runs with fewer k-points, on the structure relaxed from parallel spins. With the two compared states relaxed and with the full k-points, this state lies 61 meV per Cu below parallel spins. The gap depends on the order: in r²SCAN and on the same k-points, another state, with opposed spins and no net moment, has a gap that is 0.06 eV narrower. The list leaves out further states, from +0.1 up. In the list, the state at 0 is a metal.", "Without a U, the gap in r²SCAN of a compound with moments on an open d shell can be several times too narrow."]}}